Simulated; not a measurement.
{"formula": "Ba3Be2O5", "space_group": "P2_1/c", "property": "band gap", "method": {"name": "HSE06, without phonons or spin–orbit coupling, but for the values that name the coupling", "program": "dft", "known_error": "In our tests on four oxides of alkali or alkaline-earth metals to which it gave over 4 eV, HSE06 was 1.0 to 1.7 eV narrower than the measured band gap."}, "notes": ["Coordinates of k are in the reciprocal axes of the conventional cell.", "In hindsight, the tests on four oxides probably overstate HSE06's error by about a fifth, since for Li₂O and CaO they set its indirect gap against a measured one that is probably direct. With its direct gaps for those two, HSE06 is about 0.8 to 1.35 eV too narrow."], "structure": {"cell": {"a": 3.981, "b": 10.152, "c": 8.36, "beta": 101.15}, "sites": [["Ba", "2a", 0, 0, 0], ["Ba", "4e", 0.4845, 0.1806, 0.6354], ["Be", "4e", 0.1481, 0.6016, 0.1356], ["O", "2c", 0, 0, 0.5], ["O", "4e", 0.0756, 0.7488, 0.0921], ["O", "4e", 0.4064, 0.5561, 0.2876]], "relaxed_in": "r²SCAN", "starting_structure": "a guess, made by putting other elements into another crystal's structure, and relaxing or resizing it with learned potentials"}, "values": {"band_gap_eV": 5.03, "gap_type": "indirect", "valence_top_at": "zone-boundary point k = (0.5, 0, 0)", "conduction_bottom_at": "Γ", "least_direct_gap_eV": 5.1, "least_direct_gap_at": "Γ", "band_gap_with_spin_orbit_eV": 5.01}, "ground_state": {"method": "r²SCAN", "program": "dft", "energy_above_hull_meV_per_atom": 10, "band_gap_eV": 4.13, "magnetic_order": "none"}, "notes_on_the_results": {"notes": ["The gap with spin–orbit coupling is HSE06's, less the 0.02 eV that the coupling takes from the gap in r²SCAN on this structure."]}, "run_times": {"this_property": ["HSE06 single point with band energies (20 atoms, 20 k-points, bands at 6 k-points): 13 s on 16 vCPUs (AMD EPYC).", "r²SCAN+SOC single point with band energies (20 atoms, 36 k-points, with a search for the band edges over many further k-points): 23 s on 16 vCPUs (AMD EPYC).", "Together these used 9.6 vCPU-minutes.", "Of these, the runs added for a study of the band edges with spin–orbit coupling (methods run: r²SCAN+SOC) used 6.1 vCPU-minutes.", "A calculation may also rest on runs that weren't added for it."]}}